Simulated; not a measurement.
{"molecule": "Ir(OAc)2", "what": "The cross section and rate for the ionisation of bis(acetato)iridium by electrons, with its polarisability, in the gas", "formula": "C4H6IrO4", "ligands": {"OAc": "acetato"}, "about": "Each species is calculated as one molecule in vacuum, in its lowest form found. Molecules are chosen to fill series, and some have never been made.", "series": ["The ions of M(OAc)2, in the gas", "The ions of IrX2, in the gas", "The ions of Ir(OAc)ₙ, in the gas"], "method": {"structure": "The lowest form found of the neutral, a doublet, from starts that the learned potential OrbMol-v2 proposed. It was relaxed in ωB97X-D3(BJ), in PySCF.", "cross_section": "The binary-encounter-Bethe (BEB) model of Kim and Rudd (Phys. Rev. A 50, 3954), a formula with no fitted constant, on the binding and kinetic energies of Hartree–Fock orbitals from PySCF 2.15.1. Those are in def2-TZVP. The level with the largest share (97%) of the orbital that ωB97X-D3(BJ)'s ion lacks is moved to ωB97M-V's vertical ionisation energy, as is any that lies above that, and the others keep Hartree–Fock's energies, which are often too deep. The rates depend strongly on those levels, so they're rougher than the peak. It's the total over all the ions that a collision gives, but leaves out excitation followed by autoionisation. Orbitals of like energies are listed together. Atoms beyond Ne have that basis uncontracted, and SBKJC core potentials, after Huo and Kim (Chem. Phys. Lett. 319, 576). Ionisation from those cores is left out.", "on_G₀W₀'s_levels": "The same sum, on ωB97X-D3(BJ)'s orbitals in that basis, with their binding energies from PySCF's G₀W₀ (density-fitted, by analytic continuation), and with no level moved. Each estimates a band of the photoelectron spectrum, without spin–orbit coupling, though beyond about 20 eV a real band often breaks up into satellites. Levels that DFT puts deeper than 40 eV only keep DFT's energies, and are marked so. A level's make-up is Löwdin's, in the free atoms' orbitals. Each spin has levels of its own, which only roughly stand for the ion's multiplets.", "dipole_and_polarisability": "ωB97M-V without its VV10 term, in PySCF, with all electrons in x2c-TZVPPall and diffuse functions. The polarisability is the electronic part alone, from the dipole in small static fields."}, "checks_against_measurements": ["On 1 measured peak cross section of a transition metal's compound, BEB on Hartree–Fock's levels is off by 0.30 Å² (2.0%), but that is too few to judge. BEB on G₀W₀'s levels is off by 9.7%.", "The rates, and the cross sections away from the peak, aren't checked.", "On 23 measured first photoelectron bands of transition metals' compounds (mostly closed shells), G₀W₀ is off by a mean of 0.25 eV (2.6%) and at most 0.7 eV, which passes the limit of 5% that was set beforehand. Their deeper levels aren't checked.", "On 16 measured polarisabilities (of hydrides, halides, three metallocenes and OsO4), ωB97M-V is off by a mean of 0.31 Å³ (3.6%), which passes the limit of 6% that was set beforehand, as do its trends. It had no case like this one, so this counts as unchecked."], "doubts": ["Some of these results are doubtful; see the notes after them."], "vertical_ionisation_energy_eV": {"ωB97M-V": 8.19, "PBE0-D3(BJ)": 8.02, "r²SCAN-D4": 7.91, "B2GP-PLYP-D3(BJ)": 8.22}, "Hartree–Fock_orbitals_[binding_eV,kinetic_eV,electrons]": [[9.2, 49.1, 1, "moved to the ionisation energy"], [10.0, 63.9, 1], [10.2, 49.7, 1], [10.7, 64.7, 1], [11.4, 66.4, 2], [12.0, 65.3, 1], [13.0, 64.3, 4], [13.3, 60.7, 3], [14.2, 65.7, 2], [14.4, 57.2, 1], [14.8, 52.1, 2], [15.4, 34.7, 3], [15.7, 32.9, 5], [17.9, 38.9, 3], [18.2, 40.7, 1], [18.6, 46.8, 2], [18.6, 55.7, 2], [19.3, 51.7, 4], [21.3, 59.9, 4], [28.0, 38.9, 4], [36.3, 77.6, 4], [39.8, 67.2, 4], [65.2, 60.6, 2], [67.3, 60.1, 3], [68.2, 60.3, 1], [114.2, 45.7, 2], [308.2, 436.0, 8], [559.9, 794.4, 8]], "BEB_cross_section_Å²": {"10 eV": 0.149, "12 eV": 0.559, "15 eV": 1.74, "20 eV": 5.07, "30 eV": 11.0, "50 eV": 16.6, "70 eV": 18.4, "100 eV": 18.7, "200 eV": 15.8, "500 eV": 9.77, "1000 eV": 6.05}, "its_peak": {"eV": 89, "Å²": 18.8}, "BEB_rate_coefficient_for_Maxwellian_electrons_m³_per_s": {"kT = 2 eV": {"value": 3.5e-16, "with_the_methods'_highest_and_lowest_ionisation_energies": [3.5e-16, 3.8e-16]}, "kT = 3 eV": {"value": 2.8e-15, "with_the_methods'_highest_and_lowest_ionisation_energies": [2.8e-15, 2.9e-15]}, "kT = 5 eV": {"value": 1.9e-14, "with_the_methods'_highest_and_lowest_ionisation_energies": [1.9e-14, 1.9e-14]}, "kT = 10 eV": {"value": 1.1e-13, "with_the_methods'_highest_and_lowest_ionisation_energies": [1.1e-13, 1.1e-13]}}, "on_G₀W₀'s_levels": {"G₀W₀_levels_[binding_eV,kinetic_eV,electrons,make-up]": [[8.1, 47.2, 1, "70% Ir 5d, 24% Ir 6s"], [8.1, 61.8, 1, "86% Ir 5d"], [8.6, 62.4, 1, "86% Ir 5d"], [8.8, 47.9, 1, "71% Ir 5d, 23% Ir 6s"], [9.0, 63.2, 1, "94% Ir 5d"], [9.2, 68.2, 1, "68% Ir 5d, 32% O 2p"], [9.5, 63.9, 1, "93% Ir 5d"], [11.4, 68.1, 3, "98% O 2p"], [11.8, 63.8, 2, "96% O 2p"], [12.0, 62.5, 2, "74% O 2p"], [12.3, 58.8, 1, "68% O 2p, 32% Ir 5d"], [12.6, 68.1, 2, "82% O 2p"], [13.4, 53.7, 2, "44% O 2p, 32% C 2p"], [14.4, 35.7, 4, "44% C 2p, 28% H 1s"], [14.9, 34.4, 4, "50% C 2p, 32% H 1s"], [16.4, 38.5, 4, "47% C 2p, 39% O 2p"], [16.5, 49.5, 2, "43% O 2p, 37% C 2p"], [16.9, 54.1, 4, "54% O 2p, 21% C 2p"], [17.3, 54.4, 2, "56% O 2p"], [18.9, 58.4, 4, "38% O 2p"], [24.6, 39.7, 4, "48% C 2s, 23% H 1s"], [30.6, 79.1, 4, "69% O 2s, 26% C 2p"], [33.9, 67.7, 4, "54% O 2s, 24% C 2s"], [59.2, 60.9, 3, "100% Ir 5p", "DFT's"], [60.1, 60.5, 3, "98% Ir 5p", "DFT's"], [102.8, 46.8, 2, "99% Ir 5s", "DFT's"], [281.9, 435.5, 8, "99% C 1s", "DFT's"], [523.7, 793.8, 8, "100% O 1s", "DFT's"]], "BEB_cross_section_Å²": {"10 eV": 0.581, "12 eV": 1.52, "15 eV": 3.61, "20 eV": 8.11, "30 eV": 15.0, "50 eV": 21.0, "70 eV": 22.7, "100 eV": 22.7, "200 eV": 18.8, "500 eV": 11.4, "1000 eV": 7.02}, "its_peak": {"eV": 82, "Å²": 22.9}, "BEB_rate_coefficient_for_Maxwellian_electrons_m³_per_s": {"kT = 2 eV": 8.2e-16, "kT = 3 eV": 5.5e-15, "kT = 5 eV": 3.1e-14, "kT = 10 eV": 1.6e-13}, "agreement": "Its first level, at 8.09 eV, is 3% below ωB97M-V's vertical ionisation energy without its spin–orbit shift. Its peak is 22% above that on Hartree–Fock's levels, and its rate at kT = 3 eV is 97% above theirs."}, "in_ωB97M-V": {"dipole_moment_D": 0.01, "mean_polarisability_Å³": 14.6}, "atoms_in_ωB97X-D3(BJ)_Å": "Ir 0.000 0.000 0.000; O 0.329 1.948 0.552; C -0.563 1.867 1.460; C -0.881 3.000 2.381; O -1.141 0.732 1.538; H -0.683 3.958 1.883; H -0.229 2.924 3.265; H -1.926 2.937 2.711; O -0.332 -1.946 -0.555; C 0.562 -1.867 -1.462; C 0.883 -2.999 -2.381; O 1.141 -0.732 -1.539; H 0.645 -3.957 -1.899; H 0.265 -2.898 -3.287; H 1.940 -2.959 -2.675", "notes_on_the_results": {"doubts": ["In B2GP-PLYP-D3(BJ), Ir(OAc)2⁺ at the neutral's structure slid away from the electronic state that it started in."]}, "run_times": ["ωB97X-D3(BJ) relaxations of a neutral species, with its vibrations, and its single points in four functionals and with spin–orbit coupling, and its ions at that structure, its Hartree–Fock orbitals and its dipole in small fields, in PySCF (15 atoms): 1,741 s on 8 vCPUs (AMD EPYC).", "ωB97X-D3(BJ) single points of a neutral and its cation, with the neutral's Hartree–Fock orbitals and G0W0 levels, in PySCF (15 atoms): 326 s on 8 vCPUs (AMD EPYC)."]}